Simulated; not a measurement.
{"material": "Au(001) on MoN-ended MoN(11−20) (δ-MoN structure)", "family": "metal films on conducting carbides and nitrides", "design": {"metal": "Au(001)", "substrate": "MoN(11-20):MoN"}, "interface": "Au(001) on MoN-ended MoN(11−20) (δ-MoN structure)", "metal_structure": "fcc", "model": "A clean film on a clean face, at 0 K. It is strained to a common cell with at least six of its atoms to a layer, and never to a smaller one or a multiple of that, even where the two lattices match, so it usually meets the face at many different sites. The work of adhesion is the work to part them, or twice the metal's surface energy if that is less. The contact angle follows from it by the Young–Dupré equation.", "method": "r²SCAN+rVV10 with PAW at 450 eV, in the DFT code. The learned potential PET-MAD searched for the face's reconstruction and the film's placing, and DFT relaxed the lowest that it found, with the ceramic's lower half held and the film's outer layers rigid. There is no dipole correction. The metal's surface energy is for the film's own strain, by r²SCAN+rVV10, with its own PAW datasets and a smooth cutoff centred on 420 eV. The crystal was strained in the plane as the film is, and its planes' spacing was relaxed. A slab of eight such planes, with one cell in the plane and so no room to reconstruct, was relaxed, and counted from that crystal. With no strain that method gives 1.38 J/m², against 1.39 at 450 eV in the DFT code. Each material's crystal, the ceramic's surface energy and an insulator's band edges were calculated once beforehand, and aren't among this design's timed runs. The crystals and edges are from the DFT code, and a surface energy whose method isn't given above is from the DFT code.", "check_against_measurements": {"summary": "The work of adhesion was compared with published wetting, mostly read at second hand (Samsonov 1980, Xiao 1996, Nicholas 1998, Frage 2002, and others). Nearly all is of liquid drops, whose works were divided by 0.78, the median ratio of the liquids' measured tensions to the calculated surface energies. Only six pairs on these crystals were scored, too few for a verdict. Changes between Ag, Cu, Co and Ni on TiN were 0.89 J/m² off, against 1.68 for predicting none. The one change of substrate was 2.7 J/m² off, against a single doubtful angle for Co on ZrN, so the least change is supported only for a change of metal. On TiN and TiC, Ag, Cu, Co and Sn came out 0.5 to 1.2 J/m² too high. Pairs that reacted in the laboratory or were disputed were left out, though some are allowed here, such as Co on TiC. The angle was not scored, and the height is unchecked. Those six are all on the rock salt structure. Two that were found later, Cu on Mo₂C and Ag on Ti₂SnC, were missed by 0.1 and 0.2 J/m². The second was calculated to wet fully, so its value is just twice silver's surface energy. The other structures are unchecked, as are films of Sb, Bi and compounds.", "properties": {"work of adhesion": {"bar": "missed, with an error in a change of 1.30 J/m² where at most 0.45 was allowed, on 4 independent changes where 8 were needed", "least_change_taken_as_resolved": "1.5 J/m²"}}}, "warnings": ["This face's ending names its highest atoms, or an ionic crystal's highest cation, which needn't make up its whole outer plane."], "caution": "Some of these results are doubtful; see the notes after them.", "work_of_adhesion_J_per_m2": 2.5, "work_to_part_J_per_m2": 2.5, "work_to_part_before_sides_relax_J_per_m2": 2.73, "work_to_part_by_PET_MAD_J_per_m2": 1.79, "given_back_as_sides_relax_J_per_m2": {"film": 0.05, "ceramic": 0.18}, "contact_angle_degrees": 26, "metal_surface_energy_J_per_m2": 1.32, "ceramic_surface_energy_mean_of_both_faces_J_per_m2": 2.89, "first_layer_above_highest_ceramic_atom_angstrom": 2.25, "first_layer_to_nearest_ceramic_atom": {"Au–Mo": {"least_angstrom": 2.75, "mean_angstrom": 2.95, "film_atoms": 14, "film_atoms_near_the_least": 11, "near_means_within_angstrom": 0.35}, "Au–N": {"least_angstrom": 2.3, "mean_angstrom": 2.71, "film_atoms": 14, "film_atoms_near_the_least": 8, "near_means_within_angstrom": 0.35}}, "in_the_top_angstrom_of_a_cell_of_the_bare_face": "4 N and 4 Mo", "area_angstrom2": 111.6, "film_principal_strains": [-0.0231, -0.0291], "angle_as_laid_between_film_shortest_in_plane_bond_and_face_shortest_repeat_degrees": 0.0, "k_mesh": [5, 2, 1], "crystals": ["MoN is indexed in P63mc, with a = 5.723 Å, c = 5.630 Å, as DFT relaxed it. It started from the Crystallography Open Database's entry 1532798, which PET-MAD relaxed first."], "structure_relaxed_by_PET_MAD": {"cell_angstrom": [[0.0, 5.63, 0.0], [-19.827, 0.0, 0.0], [0.0, 0.0, 27.885]], "elements": ["Mo", "Mo", "Mo", "Mo", "N", "N", "N", "N", "N", "N", "N", "N", "Mo", "Mo", "Mo", "Mo", "Mo", "Mo", "N", "N", "N", "N", "N", "N", "Mo", "Mo", "Mo", "Mo", "N", "N", "Mo", "Mo", "Mo", "Mo", "Mo", "Mo", "N", "N", "N", "N", "N", "N", "N", "N", "Mo", "Mo", "Mo", "Mo", "N", "N", "N", "N", "N", "N", "Mo", "Mo", "Mo", "Mo", "Mo", "Mo", "Mo", "Mo", "N", "N", "Mo", "Mo", "Mo", "Mo", "N", "N", "N", "N", "N", "N", "N", "N", "Mo", "Mo", "Mo", "Mo", "N", "N", "N", "N", "Mo", "Mo", "N", "N", "Mo", "Mo", "Mo", "Mo", "Mo", "Mo", "N", "N", "Au", "Au", "Au", "Au", "Au", "Au", "Au", "Au", "Au", "Au", "Au", "Au", "Au", "Au", "Au", "Au", "Au", "Au", "Au", "Au", "Au", "Au", "Au", "Au", "Au", "Au", "Au", "Au", "Au", "Au", "Au", "Au", "Au", "Au", "Au", "Au", "Au", "Au", "Au", "Au", "Au", "Au", "Au", "Au", "Au", "Au", "Au", "Au", "Au", "Au", "Au", "Au", "Au", "Au", "Au", "Au"], "positions_angstrom": [[-7.475, 2.851, 6.731], [-17.388, 2.851, 6.731], [-2.439, 0.038, 6.731], [-12.353, 0.038, 6.731], [-3.948, 1.352, 6.703], [-13.862, 1.352, 6.703], [-5.965, 4.166, 6.704], [-15.878, 4.166, 6.704], [-2.324, 4.293, 5.5], [-12.237, 4.293, 5.5], [-7.59, 1.477, 5.5], [-17.503, 1.477, 5.5], [-7.416, 0.028, 6.699], [-17.33, 0.028, 6.699], [-2.496, 2.845, 6.699], [-12.409, 2.845, 6.699], [-4.79, 2.734, 7.994], [-14.703, 2.734, 7.994], [-6.64, 1.51, 8.051], [-16.553, 1.51, 8.051], [-3.273, 4.325, 8.051], [-13.186, 4.325, 8.051], [-8.922, 4.244, 6.776], [-18.835, 4.244, 6.776], [-19.787, 0.001, 8.04], [-9.874, 0.001, 8.04], [-0.04, 2.817, 8.04], [-9.953, 2.817, 8.04], [-0.991, 1.43, 6.777], [-10.904, 1.43, 6.777], [-5.124, 5.549, 7.994], [-15.037, 5.549, 7.994], [-2.546, 2.806, 9.38], [-12.46, 2.806, 9.38], [-7.367, 5.621, 9.38], [-17.28, 5.621, 9.38], [-9.088, 1.361, 9.497], [-19.001, 1.361, 9.497], [-0.826, 4.176, 9.497], [-10.739, 4.176, 9.497], [-5.782, 4.176, 9.498], [-15.696, 4.176, 9.498], [-4.131, 1.361, 9.498], [-14.044, 1.361, 9.498], [-2.41, 5.621, 9.615], [-12.324, 5.621, 9.615], [-7.503, 2.806, 9.615], [-17.416, 2.806, 9.615], [-1.657, 1.521, 10.89], [-11.56, 1.525, 10.874], [-8.259, 4.339, 10.877], [-18.165, 4.336, 10.893], [-3.295, 4.203, 10.894], [-13.208, 4.204, 10.88], [-9.794, 2.823, 10.87], [-19.701, 2.822, 10.901], [-5.019, -0.023, 10.906], [-14.932, -0.02, 10.88], [-4.896, 2.796, 10.874], [-14.807, 2.794, 10.908], [-0.122, 5.636, 10.9], [-10.027, 5.636, 10.866], [-6.615, 1.39, 10.879], [-16.53, 1.388, 10.894], [-7.528, 2.848, 12.345], [-17.436, 2.847, 12.377], [-2.391, 0.029, 12.368], [-12.294, 0.034, 12.341], [-4.119, 1.349, 12.358], [-14.008, 1.341, 12.319], [-5.812, 4.154, 12.324], [-15.706, 4.165, 12.362], [-0.849, 4.173, 12.352], [-10.751, 4.142, 12.365], [-9.068, 1.326, 12.359], [-18.977, 1.358, 12.356], [-7.31, 5.658, 12.42], [-17.229, 5.658, 12.478], [-2.595, 2.844, 12.476], [-12.512, 2.844, 12.423], [-6.551, 1.509, 13.653], [-16.452, 1.505, 13.663], [-8.289, 4.308, 13.656], [-18.249, 4.297, 13.632], [-4.851, 2.869, 13.665], [-14.726, 2.858, 13.675], [-3.36, 4.322, 13.667], [-13.27, 4.321, 13.648], [-0.067, 0.035, 13.708], [-10.109, 0.114, 13.674], [-19.765, 2.85, 13.709], [-9.712, 2.925, 13.675], [-5.101, 0.052, 13.671], [-14.955, 0.05, 13.666], [-1.572, 1.48, 13.63], [-11.531, 1.494, 13.651], [-15.672, 7.117, 16.048], [-12.912, 7.157, 15.706], [-9.9, 7.147, 16.069], [-7.113, 7.187, 15.951], [-4.233, 7.107, 15.953], [-1.444, 7.079, 15.997], [-18.49, 7.08, 15.836], [-15.67, 9.919, 15.935], [-12.81, 9.973, 15.969], [-10.022, 9.961, 16.054], [-7.007, 10.002, 15.724], [-4.246, 9.935, 16.061], [-1.415, 9.896, 15.812], [-18.464, 9.895, 15.999], [-17.055, 8.51, 18.134], [-14.201, 8.52, 18.136], [-11.405, 8.532, 18.142], [-8.513, 8.556, 18.144], [-5.711, 8.534, 18.149], [-2.854, 8.517, 18.124], [-0.046, 8.503, 18.165], [-17.058, 5.698, 18.122], [-14.21, 5.716, 18.149], [-11.406, 5.741, 18.14], [-8.515, 5.717, 18.142], [-5.722, 5.711, 18.131], [-2.858, 5.698, 18.141], [-0.044, 5.687, 18.164], [-15.622, 7.112, 20.335], [-12.79, 7.112, 20.335], [-9.958, 7.112, 20.335], [-7.125, 7.112, 20.335], [-4.293, 7.112, 20.335], [-1.461, 7.112, 20.335], [-18.455, 7.112, 20.335], [-15.622, 9.927, 20.335], [-12.79, 9.927, 20.335], [-9.958, 9.927, 20.335], [-7.125, 9.927, 20.335], [-4.293, 9.927, 20.335], [-1.461, 9.927, 20.335], [-18.455, 9.927, 20.335], [-17.039, 8.52, 22.385], [-14.206, 8.52, 22.385], [-11.374, 8.52, 22.385], [-8.542, 8.52, 22.385], [-5.709, 8.52, 22.385], [-2.877, 8.52, 22.385], [-0.044, 8.52, 22.385], [-17.039, 5.705, 22.385], [-14.206, 5.705, 22.385], [-11.374, 5.705, 22.385], [-8.542, 5.705, 22.385], [-5.709, 5.705, 22.385], [-2.877, 5.705, 22.385], [-0.044, 5.705, 22.385]]}, "structure_relaxed_by_DFT": {"cell_angstrom": [[0.0, 5.63, 0.0], [-19.827, 0.0, 0.0], [0.0, 0.0, 27.885]], "elements": ["Mo", "Mo", "Mo", "Mo", "N", "N", "N", "N", "N", "N", "N", "N", "Mo", "Mo", "Mo", "Mo", "Mo", "Mo", "N", "N", "N", "N", "N", "N", "Mo", "Mo", "Mo", "Mo", "N", "N", "Mo", "Mo", "Mo", "Mo", "Mo", "Mo", "N", "N", "N", "N", "N", "N", "N", "N", "Mo", "Mo", "Mo", "Mo", "N", "N", "N", "N", "N", "N", "Mo", "Mo", "Mo", "Mo", "Mo", "Mo", "Mo", "Mo", "N", "N", "Mo", "Mo", "Mo", "Mo", "N", "N", "N", "N", "N", "N", "N", "N", "Mo", "Mo", "Mo", "Mo", "N", "N", "N", "N", "Mo", "Mo", "N", "N", "Mo", "Mo", "Mo", "Mo", "Mo", "Mo", "N", "N", "Au", "Au", "Au", "Au", "Au", "Au", "Au", "Au", "Au", "Au", "Au", "Au", "Au", "Au", "Au", "Au", "Au", "Au", "Au", "Au", "Au", "Au", "Au", "Au", "Au", "Au", "Au", "Au", "Au", "Au", "Au", "Au", "Au", "Au", "Au", "Au", "Au", "Au", "Au", "Au", "Au", "Au", "Au", "Au", "Au", "Au", "Au", "Au", "Au", "Au", "Au", "Au", "Au", "Au", "Au", "Au"], "positions_angstrom": [[-7.475, 2.851, 6.731], [-17.388, 2.851, 6.731], [-2.439, 0.038, 6.731], [-12.353, 0.038, 6.731], [-3.948, 1.352, 6.703], [-13.862, 1.352, 6.703], [-5.965, 4.166, 6.704], [-15.878, 4.166, 6.704], [-2.324, 4.293, 5.5], [-12.237, 4.293, 5.5], [-7.59, 1.477, 5.5], [-17.503, 1.477, 5.5], [-7.416, 0.028, 6.699], [-17.33, 0.028, 6.699], [-2.496, 2.845, 6.699], [-12.409, 2.845, 6.699], [-4.79, 2.734, 7.994], [-14.703, 2.734, 7.994], [-6.64, 1.51, 8.051], [-16.553, 1.51, 8.051], [-3.273, 4.325, 8.051], [-13.186, 4.325, 8.051], [-8.922, 4.244, 6.776], [-18.835, 4.244, 6.776], [-19.787, 0.001, 8.04], [-9.874, 0.001, 8.04], [-0.04, 2.817, 8.04], [-9.953, 2.817, 8.04], [-0.991, 1.43, 6.777], [-10.904, 1.43, 6.777], [-5.124, 5.549, 7.994], [-15.037, 5.549, 7.994], [-2.546, 2.806, 9.38], [-12.46, 2.806, 9.38], [-7.367, 5.621, 9.38], [-17.28, 5.621, 9.38], [-9.088, 1.361, 9.497], [-19.001, 1.361, 9.497], [-0.826, 4.176, 9.497], [-10.739, 4.176, 9.497], [-5.782, 4.176, 9.498], [-15.696, 4.176, 9.498], [-4.131, 1.361, 9.498], [-14.044, 1.361, 9.498], [-2.41, 5.621, 9.615], [-12.324, 5.621, 9.615], [-7.503, 2.806, 9.615], [-17.416, 2.806, 9.615], [-1.654, 1.524, 10.886], [-11.565, 1.53, 10.879], [-8.261, 4.344, 10.879], [-18.172, 4.339, 10.887], [-3.309, 4.191, 10.878], [-13.218, 4.193, 10.887], [-9.827, 2.848, 10.866], [-19.726, 2.833, 10.904], [-5.002, 0.034, 10.933], [-14.918, 0.034, 10.915], [-4.909, 2.848, 10.911], [-14.827, 2.849, 10.936], [-0.1, 5.648, 10.904], [-10.0, 5.663, 10.865], [-6.609, 1.38, 10.887], [-16.52, 1.374, 10.88], [-7.507, 2.843, 12.302], [-17.415, 2.833, 12.327], [-2.412, 0.017, 12.324], [-12.32, 0.027, 12.302], [-4.119, 1.354, 12.364], [-14.008, 1.363, 12.328], [-5.817, 4.177, 12.33], [-15.709, 4.172, 12.366], [-0.838, 4.172, 12.335], [-10.738, 4.152, 12.338], [-9.086, 1.338, 12.336], [-18.991, 1.357, 12.341], [-7.363, 5.648, 12.423], [-17.278, 5.642, 12.446], [-2.548, 2.826, 12.44], [-12.462, 2.831, 12.426], [-6.557, 1.523, 13.638], [-16.424, 1.512, 13.585], [-8.31, 4.308, 13.63], [-18.258, 4.294, 13.618], [-4.8, 2.893, 13.631], [-14.689, 2.876, 13.66], [-3.4, 4.328, 13.58], [-13.273, 4.336, 13.636], [-0.109, 0.048, 13.666], [-10.109, 0.113, 13.62], [-19.726, 2.864, 13.664], [-9.718, 2.926, 13.623], [-5.142, 0.068, 13.658], [-15.016, 0.072, 13.636], [-1.573, 1.479, 13.62], [-11.513, 1.493, 13.624], [-15.657, 7.124, 16.054], [-12.893, 7.108, 15.742], [-9.878, 7.168, 16.022], [-7.11, 7.127, 15.879], [-4.251, 7.119, 15.934], [-1.484, 7.063, 15.97], [-18.505, 7.065, 15.816], [-15.649, 9.925, 15.921], [-12.797, 9.93, 15.888], [-10.034, 9.982, 16.013], [-7.047, 9.936, 15.753], [-4.278, 9.946, 16.058], [-1.399, 9.875, 15.802], [-18.422, 9.884, 15.98], [-17.053, 8.521, 18.094], [-14.185, 8.536, 18.098], [-11.399, 8.543, 18.081], [-8.512, 8.573, 18.078], [-5.725, 8.532, 18.102], [-2.857, 8.527, 18.074], [-0.047, 8.514, 18.103], [-17.055, 5.707, 18.078], [-14.194, 5.715, 18.102], [-11.406, 5.758, 18.072], [-8.518, 5.729, 18.085], [-5.734, 5.726, 18.097], [-2.861, 5.708, 18.093], [-0.044, 5.699, 18.104], [-15.623, 7.126, 20.239], [-12.791, 7.126, 20.239], [-9.959, 7.126, 20.239], [-7.126, 7.126, 20.239], [-4.294, 7.126, 20.239], [-1.462, 7.126, 20.239], [-18.456, 7.126, 20.239], [-15.623, 9.942, 20.239], [-12.791, 9.942, 20.239], [-9.959, 9.942, 20.239], [-7.126, 9.942, 20.239], [-4.294, 9.942, 20.239], [-1.462, 9.942, 20.239], [-18.456, 9.942, 20.239], [-17.04, 8.534, 22.289], [-14.207, 8.534, 22.289], [-11.375, 8.534, 22.289], [-8.542, 8.534, 22.289], [-5.71, 8.534, 22.289], [-2.878, 8.534, 22.289], [-0.045, 8.534, 22.289], [-17.04, 5.719, 22.289], [-14.207, 5.719, 22.289], [-11.375, 5.719, 22.289], [-8.542, 5.719, 22.289], [-5.71, 5.719, 22.289], [-2.878, 5.719, 22.289], [-0.045, 5.719, 22.289]]}, "notes_on_the_results": {"warnings": ["To fit the cell, the film's area is reduced by over 5%. The metal's surface energy is that strained film's. The comparison with measurements used unstrained ones, so it doesn't test this one.", "The work to part, the contact angle and any cap on the work of adhesion are the strained film's too. A thick film or a drop would shed the strain, and its values would need a less strained cell."]}, "run_times": ["search of a film's placings with PET-MAD (152 atoms): 70 s on 16 vCPUs (Intel Xeon).", "r²SCAN+rVV10 relaxation of a slab, 5 runs (56 to 152 atoms): 109 to 1,332 s each on 16 vCPUs (AMD EPYC, Intel Xeon).", "r²SCAN+rVV10 relaxation of a metal's crystal and slab, 2 runs (8 atoms): 27 to 34 s each on 16 vCPUs (AMD EPYC, Intel Xeon)."]}